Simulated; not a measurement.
{"material": "amorphous SiO₂/largely crystalline HfO₂ with an oxide layer of 50% La and 50% W, at 10.9×10¹⁴ cations/cm²", "family": "thinner and thicker dipole layers between amorphous silica and largely crystalline hafnia", "design": {"dopant": "W", "codopant": "La", "share": 50, "cations": 12}, "added_cations_1e14_per_cm2": {"La": 5.44, "W": 5.44}, "method": "Learned potentials made this structure. NEP89 quenched the two films, and PET-MAD relaxed them, and then, with every mass set to 25 u, melted the middle of the stack at 5000 K, held it at 3200 K for 4.5 ps, cooled it to 1400 K in 9 ps and then to 100 K, and relaxed it. r²SCAN at 500 eV (PAW, Γ point, dipole correction) then relaxed it for up to 12 steps, towards 0.12 eV/Å. Atoms tagged 0 stayed where the potentials put them, and those tagged 2 moved as one body. The undoped stacks' and crystalline oxides' values were calculated beforehand in the DFT code, with the same PAW files. A threshold shift is the vacuum step of a blank, which is the same stack with a layer of HfO₂, less this stack's. The blank's layer has as many cations as this one. What HSE06 adds to the blank is taken from a blank with eight. No cell was tested for whether bonds still join the silica to the hafnia.", "check_against_measurements": "At this dose the method failed its check. With La, Al and Y, mean shifts from the blank were 0.37 V off, where predicting no shift gives 0.29, though the three came out in the measured order. From the stack with no layer, which wasn't the check's zero, they were 0.20 V off. The measured values were interpolated or scaled from other doses, and the other elements and quantities are unchecked at this one. Measured with La alone, in other stacks: −55 mV for each 10¹⁴/cm² (Suarez-Segovia et al., IEEE Electron Device Letters), and −0.35 V from a cap of unknown dose (Sato et al., VLSI Symposium 2008). No measured shift was compared for W.", "limits": "There is no silicon channel, gate metal or fixed charge, and the layer was put at the interface by hand. The potentials have no explicit long-range electrostatics. PET-MAD's energies favour large dipoles more than r²SCAN's do, so it probably exaggerates differences between layers. The slab's free faces can set its gap. The melt's height is fixed by an assumed volume for each oxide, which the added thickness mostly repeats.", "note": "This is one small glass. Its step scatters from glass to glass by 0.6 to 1.2 V, depending on the layer, so only the mean of many is a prediction. A state's shares are as the DFT code divides it among the atoms, and another division would give other shares.", "zero_of_the_shifts": "The blank only adds HfO₂ to HfO₂, which should shift nothing, yet its vacuum step lies 0.41 ± 0.05 V from that of the stack with no layer, for an unknown cause. So the zero of these shifts is unsure by about that much, and those from the blank were mostly more negative than the measured ones.", "threshold_shift_of_all_cells_V": {"mean": -0.725, "standard_error": 0.071, "cells": 125, "mean_from_the_stack_with_no_layer": -0.318}, "r2SCAN": {"vacuum_step_hafnia_less_silica_eV": -1.191, "slab_gap_eV": 3.105, "highest_filled_state_shares": {"O": 0.95, "Si": 0.0, "Hf": 0.05, "W": 0.0, "La": 0.0}, "lowest_empty_state_shares": {"O": 0.42, "Si": 0.02, "Hf": 0.0, "W": 0.53, "La": 0.03}, "threshold_shift_V": 1.098, "largest_force_left_eV_per_angstrom": 0.102, "dopants": {"La": {"effective_coordination_number": 5.8, "oxygen_bond_angstrom": 2.437, "share_of_its_oxygens_on_Si": 0.39, "share_of_its_oxygens_on_Hf": 0.29}, "W": {"effective_coordination_number": 4.19, "oxygen_bond_angstrom": 1.806, "share_of_its_oxygens_on_Si": 0.19, "share_of_its_oxygens_on_Hf": 0.33}}, "Si_O_Si_bridges": 40, "oxygens_on_one_Si": 16, "O_O_bonds": 0}, "HSE06_on_that_structure": {"vacuum_step_hafnia_less_silica_eV": -1.306, "slab_gap_eV": 4.242}, "structure_from_the_learned_potentials": {"cell_angstrom": [10.5, 10.5, 32.0], "elements": "O O O O Si O O Si O O O Si O O Si O O Si O O O O O O O O O O Si O Si O Si O O Si O Si O O O O Si O Si O O Si O O Si Si Si O O Si O O O O O Si Si O Si Si O Si Si Si O O O O O O O O O O O Hf Hf O Hf Hf O O O O O O O O O O O O O Hf O Hf O Hf O O O Hf O O O O Hf O O O O O Hf O Hf O Hf Hf Hf Hf Hf Hf Hf Hf O O O Hf Hf O O Hf O O O Hf O Hf O O O O O O O O W W O O O O O O La La O W W O O O La La O La W O O O W O O O O O La", "tags": "101111010100111100110011010010011000100010010101010101110000000101001001112111112221212111222121222222121211122211112212112111112122122222221112111111111111111111111111111111111111111", "positions_angstrom": [[1.401, 1.876, 9.976], [8.316, 8.392, 5.449], [8.247, 7.794, 19.627], [1.657, 0.182, 11.891], [2.499, 1.425, 11.16], [6.612, 5.208, 11.157], [6.318, 6.711, 5.27], [4.989, 5.305, 11.051], [1.421, 1.264, 5.524], [0.993, 0.16, 19.137], [6.534, 1.057, 5.949], [5.37, 5.598, 5.962], [4.81, 9.177, 10.284], [1.334, 5.019, 12.999], [9.083, 7.654, 10.797], [9.094, 0.753, 11.02], [9.181, 1.003, 5.59], [1.27, 0.757, 8.821], [7.397, 2.165, 12.399], [6.455, 0.675, 10.319], [0.269, 9.429, 5.725], [5.67, 9.144, 5.757], [8.27, 7.126, 12.133], [3.3, 7.415, 9.136], [2.613, 5.385, 7.565], [7.623, 0.504, 15.556], [7.86, 4.992, 8.126], [8.038, 2.604, 7.307], [7.077, 7.347, 18.534], [3.978, 0.631, 5.725], [2.709, 4.539, 6.181], [9.366, 6.343, 9.925], [3.81, 7.963, 10.577], [3.137, 3.019, 6.478], [5.168, 0.045, 8.022], [8.206, 8.943, 8.349], [1.202, 9.794, 9.535], [0.126, 0.5, 6.108], [1.202, 4.577, 5.589], [2.591, 0.856, 7.894], [3.862, 1.041, 10.381], [9.595, 8.329, 7.77], [6.825, 8.054, 6.031], [4.591, 6.843, 11.436], [2.78, 1.459, 6.393], [4.394, 5.07, 9.56], [8.992, 4.563, 5.787], [7.597, 5.612, 12.379], [10.44, 6.802, 5.796], [1.881, 10.018, 15.973], [10.389, 5.257, 6.269], [1.233, 9.307, 11.078], [3.793, 6.082, 8.406], [10.406, 8.42, 11.435], [9.417, 3.708, 9.916], [7.996, 1.035, 17.165], [3.939, 5.173, 5.293], [8.042, 10.459, 7.784], [7.034, 8.044, 7.66], [0.086, 0.824, 7.72], [4.993, 6.322, 7.362], [9.786, 8.22, 6.155], [7.77, 4.099, 6.777], [8.207, 8.728, 9.95], [9.235, 4.966, 8.996], [5.073, 0.149, 9.67], [6.305, 4.276, 6.118], [5.329, 0.082, 6.399], [7.583, 0.854, 11.488], [7.97, 1.132, 6.672], [10.423, 5.112, 7.904], [2.478, 8.333, 11.402], [6.59, 0.349, 22.69], [9.607, 3.49, 22.967], [5.567, 7.15, 26.676], [7.439, 8.251, 22.344], [4.242, 3.574, 23.074], [2.587, 3.098, 14.707], [7.79, 6.448, 17.356], [1.558, 0.229, 22.22], [8.33, 1.898, 24.913], [1.61, 8.895, 26.302], [4.196, 0.147, 25.203], [1.681, 3.998, 22.485], [9.444, 3.648, 25.203], [3.362, 5.398, 22.615], [5.608, 5.393, 24.72], [2.177, 5.134, 19.368], [9.829, 1.571, 20.814], [6.627, 2.885, 21.657], [8.009, 7.144, 26.728], [2.757, 0.146, 26.726], [3.081, 5.397, 24.914], [5.356, 8.813, 20.655], [0.316, 7.148, 26.674], [9.404, 4.819, 15.648], [5.567, 3.646, 26.677], [0.359, 8.894, 24.717], [2.758, 3.646, 26.73], [1.609, 5.396, 26.302], [8.008, 0.146, 26.726], [6.862, 8.895, 26.303], [6.873, 5.595, 13.82], [1.61, 1.894, 26.302], [9.521, 0.553, 23.083], [0.358, 5.397, 24.716], [4.815, 3.28, 19.294], [9.657, 10.313, 19.71], [1.724, 6.691, 22.535], [3.08, 1.897, 24.913], [8.332, 8.895, 24.913], [8.329, 5.397, 24.912], [5.51, 8.94, 22.623], [4.422, 4.829, 17.147], [10.026, 8.806, 21.103], [1.562, 7.949, 18.075], [8.008, 3.648, 26.73], [5.608, 1.888, 24.72], [1.017, 8.68, 22.442], [0.357, 1.887, 24.718], [0.155, 5.267, 22.609], [6.585, 1.258, 17.914], [6.86, 1.894, 26.304], [8.065, 1.409, 21.921], [5.72, 10.303, 19.308], [8.564, 4.466, 17.462], [0.566, 1.969, 22.478], [6.081, 4.536, 20.409], [4.195, 3.647, 25.206], [5.048, 1.755, 22.517], [2.758, 7.146, 26.727], [5.608, 8.894, 24.72], [4.183, 10.495, 23.123], [9.446, 0.147, 25.201], [6.86, 5.396, 26.304], [3.08, 8.896, 24.913], [0.317, 3.648, 26.672], [4.196, 7.148, 25.203], [5.568, 0.147, 26.676], [0.316, 0.146, 26.674], [3.797, 9.874, 18.812], [2.61, 0.164, 20.267], [1.791, 2.387, 20.453], [9.446, 7.147, 25.201], [6.737, 3.954, 16.329], [8.982, 10.445, 17.803], [9.682, 7.152, 23.053], [1.898, 2.93, 17.616], [2.391, 2.638, 12.164], [4.356, 7.213, 23.081], [4.523, 1.028, 20.687], [7.311, 10.106, 12.681], [5.309, 3.326, 17.537], [8.556, 7.19, 21.395], [9.011, 8.609, 14.57], [1.351, 7.274, 15.302], [3.876, 7.784, 16.624], [6.387, 8.74, 18.086], [7.389, 5.822, 21.414], [6.23, 8.532, 14.801], [3.71, 7.377, 19.417], [7.972, 3.117, 14.412], [8.844, 2.391, 16.839], [1.368, 3.611, 19.135], [2.176, 8.324, 16.48], [10.052, 2.127, 14.111], [10.146, 4.054, 18.756], [7.663, 0.263, 20.292], [0.964, 1.701, 15.756], [10.094, 6.315, 14.152], [9.898, 5.912, 20.902], [5.578, 6.227, 15.663], [7.56, 9.56, 14.391], [4.324, 4.272, 12.093], [8.903, 4.676, 12.656], [2.415, 8.751, 20.965], [2.892, 4.243, 13.389], [4.413, 2.142, 16.681], [7.195, 3.979, 18.845], [5.944, 6.373, 19.176], [3.731, 5.51, 14.308], [4.326, 5.444, 20.946], [10.141, 2.694, 11.718]]}, "structure_after_r2SCAN": {"cell_angstrom": [10.5, 10.5, 32.0], "elements": "O O O O Si O O Si O O O Si O O Si O O Si O O O O O O O O O O Si O Si O Si O O Si O Si O O O O Si O Si O O Si O O Si Si Si O O Si O O O O O Si Si O Si Si O Si Si Si O O O O O O O O O O O Hf Hf O Hf Hf O O O O O O O O O O O O O Hf O Hf O Hf O O O Hf O O O O Hf O O O O O Hf O Hf O Hf Hf Hf Hf Hf Hf Hf Hf O O O Hf Hf O O Hf O O O Hf O Hf O O O O O O O O W W O O O O O O La La O W W O O O La La O La W O O O W O O O O O La", "tags": "101111010100111100110011010010011000100010010101010101110000000101001001112111112221212111222121222222121211122211112212112111112122122222221112111111111111111111111111111111111111111", "positions_angstrom": [[1.365, 1.879, 9.971], [8.316, 8.392, 5.449], [7.986, 8.104, 19.64], [1.625, 0.194, 11.89], [2.455, 1.449, 11.162], [6.568, 5.216, 11.134], [6.318, 6.711, 5.27], [4.944, 5.317, 11.051], [1.421, 1.264, 5.524], [0.704, 0.471, 19.149], [6.534, 1.057, 5.949], [5.37, 5.598, 5.962], [4.808, 9.208, 10.286], [1.228, 5.095, 12.962], [9.074, 7.669, 10.78], [9.042, 0.788, 11.071], [9.181, 1.003, 5.59], [1.27, 0.757, 8.821], [7.36, 2.256, 12.401], [6.415, 0.754, 10.31], [0.269, 9.429, 5.725], [5.67, 9.144, 5.757], [8.228, 7.169, 12.104], [3.317, 7.433, 9.117], [2.613, 5.385, 7.565], [7.431, 0.687, 15.557], [7.86, 4.992, 8.126], [8.038, 2.604, 7.307], [6.817, 7.65, 18.553], [3.978, 0.631, 5.725], [2.709, 4.539, 6.181], [9.351, 6.359, 9.909], [3.81, 7.988, 10.561], [3.137, 3.019, 6.478], [5.168, 0.045, 8.022], [8.206, 8.943, 8.349], [1.199, 9.796, 9.53], [0.126, 0.5, 6.108], [1.202, 4.577, 5.589], [2.591, 0.856, 7.894], [3.822, 1.057, 10.383], [9.595, 8.329, 7.77], [6.825, 8.054, 6.031], [4.582, 6.866, 11.421], [2.78, 1.459, 6.393], [4.364, 5.067, 9.56], [8.992, 4.563, 5.787], [7.519, 5.675, 12.358], [10.44, 6.802, 5.796], [1.691, 10.242, 15.92], [10.389, 5.257, 6.269], [1.223, 9.316, 11.076], [3.793, 6.082, 8.406], [10.4, 8.418, 11.427], [9.415, 3.725, 9.931], [7.742, 1.265, 17.168], [3.939, 5.173, 5.293], [8.042, 10.459, 7.784], [7.034, 8.044, 7.66], [0.086, 0.824, 7.72], [4.993, 6.322, 7.362], [9.786, 8.22, 6.155], [7.77, 4.099, 6.777], [8.204, 8.754, 9.947], [9.235, 4.966, 8.996], [5.049, 0.182, 9.67], [6.305, 4.276, 6.118], [5.329, 0.082, 6.399], [7.522, 0.938, 11.499], [7.97, 1.132, 6.672], [10.423, 5.112, 7.904], [2.477, 8.352, 11.386], [6.303, 0.675, 22.689], [9.311, 3.802, 22.971], [5.263, 7.472, 26.689], [7.147, 8.55, 22.344], [3.941, 3.889, 23.088], [2.431, 3.184, 14.687], [7.513, 6.721, 17.386], [1.271, 0.54, 22.247], [8.026, 2.22, 24.926], [1.306, 9.217, 26.315], [3.892, 0.468, 25.216], [1.384, 4.31, 22.5], [9.14, 3.97, 25.216], [3.086, 5.718, 22.635], [5.304, 5.715, 24.733], [1.876, 5.465, 19.441], [9.54, 1.87, 20.828], [6.33, 3.215, 21.669], [7.705, 7.466, 26.741], [2.453, 0.468, 26.739], [2.777, 5.719, 24.927], [5.056, 9.133, 20.67], [0.012, 7.47, 26.687], [9.169, 5.054, 15.676], [5.263, 3.968, 26.69], [0.056, 9.216, 24.73], [2.454, 3.968, 26.743], [1.305, 5.718, 26.315], [7.705, 0.467, 26.739], [6.558, 9.217, 26.316], [6.754, 5.717, 13.773], [1.306, 2.216, 26.315], [9.216, 0.88, 23.097], [0.054, 5.719, 24.729], [4.518, 3.62, 19.331], [9.371, 10.603, 19.74], [1.437, 7.002, 22.567], [2.776, 2.219, 24.926], [8.028, 9.217, 24.926], [8.025, 5.719, 24.925], [5.23, 9.258, 22.635], [4.195, 5.182, 17.176], [9.767, 9.108, 21.129], [1.37, 8.185, 18.017], [7.704, 3.97, 26.742], [5.304, 2.21, 24.733], [0.762, 8.992, 22.455], [0.053, 2.209, 24.731], [-0.129, 5.573, 22.629], [6.329, 1.501, 17.899], [6.556, 2.216, 26.317], [7.777, 1.74, 21.926], [5.432, 10.61, 19.308], [8.285, 4.74, 17.472], [0.277, 2.277, 22.491], [5.806, 4.865, 20.431], [3.891, 3.969, 25.219], [4.762, 2.077, 22.517], [2.454, 7.468, 26.74], [5.304, 9.216, 24.732], [3.901, 10.818, 23.129], [9.142, 0.469, 25.214], [6.557, 5.718, 26.317], [2.776, 9.218, 24.926], [0.013, 3.97, 26.685], [3.892, 7.47, 25.216], [5.264, 0.469, 26.688], [0.013, 0.468, 26.687], [3.51, 10.182, 18.811], [2.327, 0.467, 20.27], [1.501, 2.693, 20.485], [9.142, 7.469, 25.214], [6.48, 4.23, 16.318], [8.736, 10.696, 17.821], [9.376, 7.456, 23.074], [1.633, 3.289, 17.67], [2.323, 2.667, 12.159], [4.066, 7.542, 23.098], [4.237, 1.346, 20.686], [7.185, 10.2, 12.673], [5.058, 3.668, 17.586], [8.294, 7.5, 21.411], [8.87, 8.778, 14.569], [1.207, 7.466, 15.251], [3.709, 8.046, 16.572], [6.108, 9.032, 18.112], [7.151, 6.11, 21.439], [6.094, 8.694, 14.791], [3.454, 7.67, 19.421], [7.807, 3.285, 14.447], [8.556, 2.643, 16.858], [1.072, 3.941, 19.19], [2.002, 8.549, 16.426], [9.909, 2.311, 14.207], [9.841, 4.344, 18.793], [7.379, 0.576, 20.295], [0.789, 1.914, 15.876], [9.975, 6.444, 14.13], [9.649, 6.245, 20.91], [5.398, 6.434, 15.594], [7.422, 9.731, 14.4], [4.241, 4.307, 12.091], [8.817, 4.741, 12.682], [2.141, 9.06, 20.972], [2.772, 4.304, 13.362], [4.164, 2.458, 16.764], [6.869, 4.245, 18.823], [5.705, 6.679, 19.232], [3.608, 5.574, 14.279], [4.064, 5.772, 20.977], [10.078, 2.731, 11.778]]}, "run_times": ["melt and quench of 2 cells with the learned potential PET-MAD, 64 runs (183 atoms): 2,870 to 6,989 s each on 4 vCPUs (AMD EPYC, Intel Xeon).", "r²SCAN relaxation, 127 runs (183 atoms): 169 to 1,057 s each on 16 vCPUs (AMD EPYC, Intel Xeon).", "HSE06 single point, 3 runs (183 atoms): 567 to 1,254 s each on 16 vCPUs (AMD EPYC, Intel Xeon)."]}